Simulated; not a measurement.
{"formula": "Ba2Sr3Ca6", "space_group": "Immm", "property": "magnetic ground state among collinear orders", "method": {"name": "r²SCAN", "program": "dft", "known_error": "On metals with no moment on V to Ni or in an f shell in our tests, it told rightly whether a magnet has a net moment or is an antiferromagnet in 4 of 7, gave moments to 7 of 18 that have no magnetic order, and made weak magnets' moments several times too large. Its competing phases and elements may have used any of our builds. Put on one zero, their energies agreed within 0.13 meV per atom in nine of ten, but about one magnetic run in fifty ended in another state."}, "notes": ["The moments are spins alone, and a site's is that within a sphere whose radius is about 0.4 of its atom's shortest bond.", "A label such as Sr2 counts that element's sites, in the structure's order."], "caution": "Some of these results are doubtful; see the notes after them.", "values": {"magnetic_order": "antiferromagnetic", "kind_of_order_is_decided_in_this_method": true, "net_moment_μB_per_formula_unit": 0.0}, "structure": {"cell": {"a": 4.177, "b": 13.848, "c": 19.619}, "sites": [["Ba", "4i", 0, 0, 0.1951], ["Sr", "2b", 0, 0.5, 0.5], ["Sr", "4j", 0.5, 0, 0.3941], ["Ca", "4g", 0, 0.2481, 0], ["Ca", "8l", 0, 0.2406, 0.3336]], "relaxed_in": "r²SCAN", "starting_structure": "a calculated one from the Alexandria database"}, "ground_state": {"method": "r²SCAN", "program": "dft", "energy_above_hull_meV_per_atom": 63}, "notes_on_the_results": {"notes": ["By their coarse meshes of k-points, the list's energies can be several meV off.", "Spins are opposed in all of the Sr2–Sr2 pairs at 4.16 Å and in none at 4.18 Å. The spins form alternating (001) layers, 4.2 to 5.7 Å apart. DFT often gives a metal weak moments that the real one lacks, so this one's may not be real.", "This is the lowest state found from nine collinear starts. The list's distances and energies, per magnetic atom, are from rougher runs with fewer k-points, on the structure relaxed from parallel spins. With the two compared states relaxed and with the full k-points, this state lies 43 meV per magnetic atom below parallel spins. Most of the moment lies outside the spheres of the atoms that count as magnetic, so these energies aren't couplings between those atoms' spins. The atoms that count as magnetic here are 2/3 of the Sr."]}}